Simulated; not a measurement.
{"formula": "CsAu", "space_group": "Pm-3m", "property": "the gap and the moments in a hybrid functional", "method": {"name": "a hybrid functional, starting from the crystal as relaxed in r²SCAN", "program": "dft", "settings": {"hybrid": "B3LYP"}, "run_in": "B3LYP", "as_run": ["The DFT code calculated the crystal as relaxed in r²SCAN, with no atom moved, in B3LYP, which has 20% exact exchange at every range, with parameters fitted to molecules."], "in_general": "Bands and any moments are made self-consistent in the hybrid from the ground state's magnetic order, with atoms held and without spin–orbit coupling. The less a crystal screens, the more exact exchange it needs. In our tests against 125 nonmagnetic solids' measured gaps, HSE06 was mostly nearer where PBE0 gave under 5 eV, which averaged 0.5 too wide. PBE0 was nearer above. Beyond 6.5 eV both fell short. The DFT code gives the levels and the moments, and our own scripts find the band edges among them."}, "notes": ["The DFT code calculated the crystal as relaxed in r²SCAN, with no atom moved, in B3LYP, which has 20% exact exchange at every range, with parameters fitted to molecules."], "structure": {"cell": {"a": 4.274}, "sites": [["Cs", "1a", 0, 0, 0], ["Au", "1b", 0.5, 0.5, 0.5]], "relaxed_in": "r²SCAN", "starting_structure": "a measured one from the Crystallography Open Database"}, "values": {"band_gap_by_B3LYP_in_eV": 1.82}, "notes_on_the_results": {"notes": ["Band gap (B3LYP): 1.82 eV, indirect, from R to X. The least direct gap is 2.45 eV, at R. r²SCAN's own gap is 1.32 eV, and its least direct gap is 1.88 eV."]}, "run_times": {"this_calculation": ["B3LYP single point (2 atoms, 256 k-points): 5 s on 16 vCPUs (AMD EPYC)."]}}